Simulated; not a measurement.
{"formula": "CaMg2BiN", "space_group": "P4/mmm", "property": "electric field gradients and quadrupole couplings", "method": {"name": "r²SCAN", "program": "dft", "known_error": "In our tests on 74 crystals, 83 quadrupole couplings of various elements lay typically 10% from the measured ones, and within 25% four times in five, though small ones can be far off."}, "notes": ["The gradients are for atoms at rest. Vzz is the tensor's principal value of largest size. A coupling is the size of eQVzz/h, for the isotope's tabulated quadrupole moment Q (Stone, IAEA, INDC(NDS)-0833, 2021, and for Bi arXiv:2503.19488). The gradients are calculated with harder PAW data than usual, which can change the gradients at elements other than Bi by about a tenth.", "Spin–orbit coupling is left out, which can move the gradients at and beside Bi. In our tests it moved some heavy elements' by next to nothing, and Bi's in Bi₂Se₃ by over half."], "caution": "Some of these results are doubtful; see the notes after them.", "structure": {"cell": {"a": 4.439, "c": 4.856}, "sites": [["Ca", "1a", 0, 0, 0], ["Mg", "2e", 0, 0.5, 0.5], ["Bi", "1c", 0.5, 0.5, 0], ["N", "1b", 0, 0, 0.5]], "relaxed_in": "r²SCAN", "starting_structure": "a calculated one from the Alexandria database"}, "values": {"sites": {"Ca": {"Vzz_1e21_V_per_m2": -6.75, "asymmetry": 0.0, "isotope": "43Ca", "quadrupole_coupling_size_MHz": 6.66, "highest_NQR_line_MHz": 1.43}, "Mg": {"Vzz_1e21_V_per_m2": -4.01, "asymmetry": 0.1, "isotope": "25Mg", "quadrupole_coupling_size_MHz": 19.3, "highest_NQR_line_MHz": 5.77}, "Bi": {"Vzz_1e21_V_per_m2": 43.0, "asymmetry": 0.0, "Vzz_axis": "along c", "isotope": "209Bi", "quadrupole_coupling_size_MHz": 438, "highest_NQR_line_MHz": 73.1}, "N": {"Vzz_1e21_V_per_m2": -4.19, "asymmetry": 0.0, "isotope": "14N", "quadrupole_coupling_size_MHz": 2.07, "highest_NQR_line_MHz": 1.55}}}, "ground_state": {"method": "r²SCAN", "program": "dft", "energy_above_hull_meV_per_atom": 102, "magnetic_order": "none"}, "notes_on_the_results": {"notes": ["By Löwdin's projections, Bi's p orbital along the axis of Vzz holds 1.54 electrons, and the two across it 1.51 each on average. These counts move charge from anions to cations, so they compare only between sites with like neighbours, and to about 0.03 electron. In our tests an imbalance of under 0.2 electron followed the gradient poorly.", "At Ca, Mg and N, a coarser mesh of k-points may change the gradient by up to a quarter, or by 0.04 × 10²¹ V/m² where it is small.", "The remaining notes are on the crystal's structure and ground state.", "The ground state's bands, in r²SCAN, touch or overlap only slightly, and that functional can close a real gap."]}, "run_times": {"this_property": ["r²SCAN single point with electric field gradients, 2 runs (5 atoms, 800 eV cutoff): 30 s (1,800 k-points) and 57 s (4,056 k-points) on 4 vCPUs (AMD EPYC).", "r²SCAN single point (5 atoms, 896 k-points): 11 s on 4 vCPUs (AMD EPYC).", "Together these used 6.5 vCPU-minutes."]}}